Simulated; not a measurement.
{"formula": "Ru6AlSi5", "space_group": "Immm", "property": "surface energy and work function", "of": {"face": "(0 1 1)", "terminations": ["Si, with Ru at 0.42 Å and Al at 0.86 Å beneath it as cut", "Ru, with Si at 0.40 Å, Ru at 0.88 Å, Si at 1.29 Å and Ru at 1.69 Å beneath it as cut"]}, "method": {"name": "r²SCAN on a slab", "program": "dft", "known_error": "In our r²SCAN tests, work functions were 0.2 eV too low on average and up to 0.7 (37 faces of 16 crystals), and five elements' mean surface energies within 21% of measurement; compounds' are untested."}, "notes": ["The surface stress is rough: in our test on one face of a metal, it went from 0.8 to 1.9 N/m with the mesh and the thickness.", "The cut breaks 31.9 Ru–Si (2.51 to 2.54 Å), 17.7 Ru–Ru (2.88 to 3.00 Å), 10.6 Ru–Al (2.55 to 2.57 Å) and 3.5 Al–Si (2.92 Å) bonds per nm², for the two new faces together.", "The slab's two sides differ, so its energy and stress are their means, and any pair of numbers is in the order of the terminations.", "The slab is bare and stoichiometric. A learned potential (PET-OMat) chose its cut and starting positions, from which r²SCAN relaxed it, with its middle held. A reconstruction may have been missed, and no other thickness was tried."], "structure": {"cell": {"a": 4.126, "b": 5.841, "c": 12.381}, "sites": [["Ru", "4g", 0, 0.2567, 0], ["Ru", "8l", 0, 0.2466, 0.3308], ["Al", "2b", 0, 0.5, 0.5], ["Si", "2c", 0.5, 0.5, 0], ["Si", "4i", 0, 0, 0.163], ["Si", "4j", 0.5, 0, 0.3325]], "relaxed_in": "r²SCAN", "starting_structure": "a guess, made by putting other elements into another crystal's structure, and relaxing or resizing it with learned potentials", "slab": {"atoms": 24, "thickness_A": 10.6, "surface_cell": {"a": 4.13, "b": 7.15, "gamma": 73.2}}}, "values": {"mean_surface_energy_J_per_m2": 2.49, "work_function_eV": [4.34, 4.1], "mean_tensile_surface_stress_averaged_over_directions_N_per_m": 1.9, "outer_atoms_move_out_from_slab_middle_A": [{"Si": -0.23}, {"Ru": -0.13}]}, "ground_state": {"method": "r²SCAN", "program": "dft", "energy_above_hull_meV_per_atom": 0, "magnetic_order": "none"}, "notes_on_the_results": {"notes": ["Another cut of this face gives 2.46 J/m², as the mean of its two sides.", "Another cut of this face gives 2.55 J/m²."]}, "run_times": {"this_property": ["The learned potential PET-OMat, first guess at the structure, which DFT may not use (12 atoms): 12 s on 4 vCPUs (AMD EPYC).", "The learned potential PET-OMat, screening and relaxations of candidate slabs, 4 runs (at most 112 atoms): from 18 s (1 face) to 4.5 min (15 faces) on 16 vCPUs, summing to 6.2 min.", "r²SCAN relaxation in a fixed cell, 5 runs (cell with vacuum): from 22 s (24 atoms, 63 k-points, 5 steps) to 4.5 min (48 atoms, 30 k-points, 5 steps) on 16 vCPUs (Intel Xeon), summing to 8.0 min.", "r²SCAN single point, 9 runs: from 51 s (12 atoms, 1,600 k-points) to 2.2 min (48 atoms, 56 k-points, cell with vacuum) on 16 vCPUs (Intel Xeon), summing to 11 min.", "Together these used 6.8 vCPU-hours.", "These runs were for 5 cuts of its faces together."]}}